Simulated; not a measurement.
{"step": "Al(EtCp)(CH3)2* → Al(EtCp)(CH3)* + CH3*", "abbreviations": {"EtCp": "ethylcyclopentadienyl, C7H9"}, "face": "NiAl(100)", "about": "Part of a network of reactions for the thermal atomic layer deposition of NiAl on itself. The slab was cut from the crystal at rev-vdW-DF2's lattice (a = 2.881 Å), and is 8.6 Å thick, with its lowest 57% of atoms held and Al outermost. In rev-vdW-DF2 its surface energy is 26% above that of the lowest face that was tried, (110), at chemical potentials midway between those of the film's equilibria with its two neighbouring solids. In rev-vdW-DF2's tests of this slab with Cl, CO and an adatom, a finer k-mesh than the energies' moved an energy of adsorption by up to 0.02 eV (1.4%), a wider cell (where the site was the same) by 0.007 eV (0.4%), and more held layers by 0.03 eV (1.9%), where the percentages are of those energies' mean size.", "method": "Plane-wave PAW DFT in our DFT code. rev-vdW-DF2 made the structures and vibrations, from starts that learned potentials proposed, and r²SCAN+rVV10, optB88-vdW and RPBE are single points on those structures. optB88-vdW is close kin to rev-vdW-DF2, so their agreement shows little, and RPBE has no dispersion, so it binds large fragments too weakly. A star marks what is adsorbed. Each fragment is alone in its cell on a clean face, where a film that grows is crowded and rough. Energies are electronic, with no zero-point energy unless they say so. The slab is Al72Ni54, with its lowest 72 atoms held, in a cell of 1.49 nm² by 27.5 Å, with a dipole correction. Its k-mesh is 2×2 shifted for structures and 3×3 shifted for energies, which are extrapolated from a Gaussian smearing of 0.2 eV. Each energy had a search for lower electronic states. rev-vdW-DF2's also tested for a magnet, and the other methods have spin only where it found one. Wavenumbers are with the slab held still, so by the reduced mass the stretch of a bond to one of its atoms is too low, by up to about half where that atom is much the lighter. Reactants and products are each at their lowest found, and apart, from runs that aren't among those timed here. Free molecules and solids were relaxed in rev-vdW-DF2 too, in cells and meshes of their own, and each method has one cutoff for them and the slab. Atoms count as bonded within 1.22 times the sum of their covalent radii plus 0.1 Å, and hollows of different stacking aren't told apart.", "search": "The learned potential PET-MAD began 18 scans and 40 guesses with the bonds half made, and refined the lowest, which it also tried at 24 other places. Another learned potential climbed from 32 copies of the lowest tops. A second search began from a low pose of Al(EtCp)(CH3)2* that DFT had relaxed. DFT tried 5 of the lowest paths, and a lower one may exist. Moves between sites and conformers are taken to be faster than the step. One calculator jumped between all these structures, which is the likely cause of any warning on its trajectory's energy.", "known_errors": ["Against 15 barriers of small molecules on Ru, Rh, Ir and NiAl, derived from measurements (three are those of functionals that match molecular beams, one of them RPBE), the mean absolute error was 0.41 eV (46% of the mean size) in rev-vdW-DF2, 0.50 (55%) in r²SCAN+rVV10, 0.35 (39%) in optB88-vdW and 0.16 (18%) in RPBE. On average rev-vdW-DF2 put the 7 from the gas 0.56 eV (77%) too low, the 5 splittings on the surface 0.29 eV (31%) too low and the 3 recombinations 0.28 eV (22%) too high. In rev-vdW-DF2, 29 differences between them of over 0.2 eV (0.87 on average) were 58% off, and 86% had the right sign. So rev-vdW-DF2 missed our pass mark (0.2 eV and 25%, with differences under 50% off and 85% right in sign). RPBE met it. Trends between faces are barely tested. No measured case had a halogen, a precursor or a large ligand, or was on Mo or a silicide.", "In all 26 whole reactions that were checked against tabulated enthalpies (of metal halides, carbonyls and RuO₄), all four methods put the way from the gaseous precursor to the film too far uphill, by a mean 1.6 to 1.9 eV a molecule (47% to 57% of the mean size). Their spread doesn't show this error, and how it's shared among the steps is unknown.", "A random 162 steps were searched again on PET-MAD alone, about three times as hard and from another seed. In rev-vdW-DF2 its top was over 0.1 eV lower (about 14% of a typical barrier) in 24, and that much higher in 11. Only 10 of the lower ones were converged saddles that lead to the products, and those were at most 0.5 eV lower.", "As a test of the program alone, VASP made r²SCAN+rVV10 single points on the same structures for 1099 steps of smaller fragments without spin. Its barriers differed from our DFT code's by a mean 0.004 eV (0.6% of their mean size), and by at most 0.03."], "outcome": "The top is a saddle that was converged on DFT's forces, with a negative curvature along its mode. DFT relaxations from its two sides gave the structures before and after it. Those could stop at 0.05 eV/Å, so either may be a shelf and no true minimum.", "top_above_the_reactants_eV": {"rev-vdW-DF2": 0.48, "r²SCAN+rVV10": 0.52, "optB88-vdW": 0.48, "RPBE": 0.5, "range": "0.04 eV, 8% of their mean size (0.04 eV without RPBE)"}, "top_above_the_free_molecule_eV": {"rev-vdW-DF2": -2.37, "r²SCAN+rVV10": -2.46, "optB88-vdW": -2.47, "RPBE": -0.51, "range": "1.96 eV, 100% of their mean size (0.10 eV without RPBE)", "signs": "agree"}, "reaction_energy_eV": {"rev-vdW-DF2": -0.26, "r²SCAN+rVV10": -0.12, "optB88-vdW": -0.3, "RPBE": -0.38, "range": "0.26 eV, 98% of their mean size (0.18 eV without RPBE)", "signs": "agree"}, "rates": {"about": "By transition-state theory, at kT/h over the highest in free energy of the top and the two sides, with no tunnelling, diffusion or count of equivalent paths. Where two fragments meet, a constant is per site, and is to be multiplied by both coverages. The adsorbate's atoms vibrate harmonically on a rigid slab, with imaginary modes and those under 50 cm⁻¹ raised to that, which understates the entropy of what is loosely bound.", "°C": [200, 300, 400], "forward": {"rev-vdW-DF2_zero_point_change_to_the_top_eV": -0.04, "rev-vdW-DF2_prefactor_over_the_top_at_300_°C_per_s": "1.0e+13", "log10_rate_constant_per_s": {"rev-vdW-DF2": [8.3, 9.1, 9.7], "r²SCAN+rVV10": [7.9, 8.8, 9.5], "optB88-vdW": [8.3, 9.1, 9.8], "RPBE": [8.1, 9.0, 9.6], "range": [0.4, 0.3, 0.3], "range_without_RPBE": [0.4, 0.3, 0.3]}}, "backward": {"rev-vdW-DF2_zero_point_change_to_the_top_eV": -0.03, "rev-vdW-DF2_prefactor_over_the_top_at_300_°C_per_s": "1.3e+12", "log10_rate_constant_per_s": {"rev-vdW-DF2": [4.6, 5.9, 6.8], "r²SCAN+rVV10": [5.7, 6.8, 7.6], "optB88-vdW": [4.1, 5.6, 6.5], "RPBE": [3.0, 4.6, 5.8], "range": [2.7, 2.2, 1.8], "range_without_RPBE": [1.6, 1.2, 1.1]}}, "from_the_gas": {"about": "Of an ideal gas that is trapped at every collision, and then either leaves or takes this step, on 15 sites a nm².", "collisions_per_site_and_s_at_10_Pa": [6600.0, 6000.0, 5500.0], "log10_chance_per_collision": {"rev-vdW-DF2": [0.0, 0.0, 0.0], "r²SCAN+rVV10": [0.0, 0.0, 0.0], "optB88-vdW": [0.0, 0.0, 0.0], "RPBE": [-1.4, -2.5, -3.2], "range": [1.4, 2.5, 3.2], "range_without_RPBE": [0.0, 0.0, 0.0]}}}, "in_rev-vdW-DF2": {"apart": {"Al(EtCp)(CH3)2*": "Al to 2 Al; C to 1 Al (×5)", "Al(EtCp)(CH3)*": "Al to 2 Al; C to 1 Al (×4)", "CH3*": "C to 1 Al"}, "along_the_path": {"before": {"eV_against_the_top_on_the_structures_mesh": -0.46, "parting_Al1–C2_Å": 2.38, "bonded": "Al to 2 Al; C to 1 Al (×5)"}, "top": {"eV_against_the_top_on_the_structures_mesh": 0.0, "parting_Al1–C2_Å": 3.48, "bonded": "Al to 1 Al; C to 2 Al; C to 1 Al (×4)"}, "after": {"eV_against_the_top_on_the_structures_mesh": -0.73, "parting_Al1–C2_Å": 4.29, "bonded": "Al to 2 Al; C to 1 Al (×5)"}}, "at_the_top": {"bonds_to_the_slab_Å": {"Al1–Al(s)": [2.62], "C2–Al(s)": [2.17, 2.34], "C17–Al(s)": [2.06], "C18–Al(s)": [2.04], "C20–Al(s)": [2.04], "C24–Al(s)": [2.04]}, "own_bonds_Å": {"Al1–C6": 1.98, "C10–C14": 1.53, "C14–C17": 1.54, "C17–C18": 1.57, "C18–C20": 1.56, "Al1–C22": 2.01, "C20–C22": 1.54, "C17–C24": 1.56, "C22–C24": 1.54}, "bader_charge_e": "not given, as its basins were doubtful", "work_function_eV": {"clean": 4.24, "with_it": 4.16}, "largest_move_of_a_slab_atom_Å": 0.18, "wavenumbers_cm-1": "197i 67 80 87 104 111 118 127 133 155 178 183 203 249 268 292 340 351 358 403 419 496 541 575 601 608 628 657 682 714 736 781 831 872 883 906 928 964 979 1007 1034 1049 1053 1094 1135 1162 1166 1168 1179 1218 1248 1289 1343 1349 1375 1393 1400 1417 1432 1440 2778 2784 2863 2888 2894 2908 2919 2920 2926 2931 2970 2983 2997 2999 3003", "structure_Å": "Al1 0.00 0.00 2.45; C2 1.84 -2.89 1.83; H3 0.86 -3.10 2.29; H4 2.31 -2.02 2.31; H5 2.44 -3.77 2.20; C6 -0.63 -1.10 3.97; H7 0.21 -1.50 4.55; H8 -1.27 -1.94 3.65; H9 -1.23 -0.47 4.65; C10 1.98 5.38 3.33; H11 0.93 5.06 3.41; H12 2.05 6.06 2.46; H13 2.23 5.96 4.23; C14 2.93 4.19 3.16; H15 3.97 4.56 3.12; H16 2.87 3.55 4.06; C17 2.68 3.31 1.92; C18 3.75 2.16 1.87; H19 4.44 2.26 2.73; C20 2.95 0.82 1.97; H21 3.52 0.06 2.53; C22 1.61 1.19 2.63; H23 1.78 1.33 3.73; C24 1.32 2.55 1.97; H25 0.53 3.13 2.48; Al(s) -1.26 0.17 0.16; Al(s) 0.79 -1.87 0.00; Al(s) 2.66 -3.73 0.01; Al(s) 2.73 4.29 0.11; Al(s) 4.76 2.27 0.10; Al(s) 2.78 0.24 0.02; Al(s) 0.73 2.27 0.04"}}, "notes": ["Whatever has over nine atoms other than H is in a wider cell than the rest. Each energy is taken against its own cell's clean slab.", "No barrier was sought between the gas and its adsorbed state."], "doubts": ["Some of these results are doubtful; see the notes after them."], "notes_on_the_results": {"doubts": ["Al(EtCp)(CH3)2* has a ring that lies on the slab, and holds its Al by only one carbon, so it's well on the way to splitting.", "Al(EtCp)(CH3)* has a ring that lies on the slab, and holds its Al by only one carbon, so it's well on the way to splitting."]}, "run_times": ["a search for a fragment's poses with the learned potential PET-MAD (151 atoms): 2,001 s on 16 vCPUs (Intel Xeon).", "a search for a step's saddles with the learned potential PET-MAD, 2 runs (151 atoms): 2,314 to 2,552 s each on 16 vCPUs (AMD EPYC).", "rev-vdW-DF2 search for a saddle and its ends in our DFT code, with the learned potential PET-MAD choosing the steps, 3 runs (151 atoms): 1,239 to 3,393 s each on 16 vCPUs (AMD EPYC, Intel Xeon).", "rev-vdW-DF2 relaxation of a slab in our DFT code (126 atoms): 69 s on 16 vCPUs (Intel Xeon).", "rev-vdW-DF2 single point on a slab in our DFT code, with a search for lower electronic states, 3 runs (126 to 151 atoms): 41 to 1,052 s each on 16 vCPUs (AMD EPYC).", "r²SCAN+rVV10 single point on a slab in our DFT code, with a search for lower electronic states, 2 runs (126 to 151 atoms): 311 to 583 s each on 16 vCPUs (Intel Xeon).", "optB88-vdW single point on a slab in our DFT code, with a search for lower electronic states, 2 runs (126 to 151 atoms): 259 to 302 s each on 16 vCPUs (Intel Xeon).", "RPBE single point on a slab in our DFT code, with a search for lower electronic states, 2 runs (126 to 151 atoms): 196 to 263 s each on 16 vCPUs (Intel Xeon).", "searches for saddles and their ends with a learned potential, and not DFT (151 atoms): 25 s on one shared H100.", "rev-vdW-DF2 force constants of an adsorbate by finite differences in our DFT code, 5 runs (151 atoms): 769 to 1,231 s each on 16 vCPUs (AMD EPYC, Intel Xeon)."]}